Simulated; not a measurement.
{"formula": "V6PtAl", "space_group": "Pm-3", "property": "relaxed structure and formation energy", "method": {"name": "r²SCAN", "program": "dft", "known_error": "On magnetic metals in our tests, it missed measured formation enthalpies by 0.08 eV per atom and volumes by 2% on average. Its competing phases and elements may have used any of our builds. Put on one zero, their energies agreed within 0.13 meV per atom in nine of ten, but about one magnetic run in fifty ended in another state."}, "notes": ["A learned potential took the relaxation's first steps, and DFT finished it. No distortion of lower symmetry was looked for, except any that an order of spins or orbitals brings, so the crystal may be unstable against one.", "The values with spin–orbit coupling rest on a further run, with no atom moved and the spins started along c. All the others leave it out.", "The hull is built from a list of measured and predicted phases of these elements, in the same method. Most of those were relaxed by a learned potential and then loosely by DFT, which in a few left the potential's cell as it was.", "In our tests the cohesive energies of 22 transition metals missed by 0.4 eV per atom on average, and a compound carries its elements' errors in proportion.", "The states at the Fermi level are averaged over about 0.1 eV.", "The formation energy is relative to bcc V, fcc Pt and fcc Al.", "Our list of phases has no other structure of this formula, so none was compared."], "caution": "Some of these results are doubtful; see the notes after them.", "structure": {"cell": {"a": 4.777}, "sites": [["V", "6f", 0.2487, 0, 0.5], ["Pt", "1a", 0, 0, 0], ["Al", "1b", 0.5, 0.5, 0.5]], "relaxed_in": "r²SCAN", "before_relaxation": {"source": "a calculated one from the Open Quantum Materials Database", "space_group": "Pm-3", "cell": {"a": 4.783}, "sites": [["V", "6f", 0.25, 0, 0.5], ["Pt", "1a", 0, 0, 0], ["Al", "1b", 0.5, 0.5, 0.5]]}}, "values": {"formation_energy_eV_per_atom": -0.361, "energy_above_hull_meV_per_atom": 37, "cohesive_energy_eV_per_atom": 5.02, "band_gap_eV": 0.0, "states_at_fermi_level_per_eV_per_atom": 1.04, "unenhanced_sommerfeld_coefficient_mJ_per_K2_per_mol_of_atoms": 2.46, "density_g_per_cm3": 8.04, "volume_Å3_per_atom": 13.63, "magnetic_order": "antiferromagnetic", "kind_of_order_is_decided_in_this_method": false, "net_moment_μB_per_formula_unit": 0.0, "formation_energy_with_spin_orbit_eV_per_atom": -0.368, "band_gap_with_spin_orbit_eV": 0.0, "states_at_fermi_level_with_spin_orbit_per_eV_per_atom": 1.05, "dimensions_of_bonding": 3, "is_polar": false, "nearest_neighbours_Å": {"V–V": 2.38, "V–Al": 2.67, "V–Pt": 2.67}, "neighbours": {"V": "10 V (1 at 2.38, 1 at 2.40 and 8 at 2.93 Å), 2 Pt at 2.67 Å and 2 Al at 2.67 Å", "Pt": "12 V at 2.67 Å [icosahedron]", "Al": "12 V at 2.67 Å [icosahedron]"}, "lowest_mixture_of_other_formulas": [{"formula": "V13Pt3", "space_group": "Fm-3", "share_of_atoms": 0.576, "formation_energy_eV_per_atom": -0.419, "structure_is_from": "our own calculations"}, {"formula": "V3Al", "space_group": "Fm-3m", "share_of_atoms": 0.364, "formation_energy_eV_per_atom": -0.278, "structure_is_from": "our own calculations"}, {"formula": "VPt2Al4", "space_group": "R-3m", "share_of_atoms": 0.059, "formation_energy_eV_per_atom": -0.922, "structure_is_by_analogy": true}], "energy_above_that_mixture_meV_per_atom": 37}, "notes_on_the_results": {"notes": ["The relaxed crystal is itself among the listed phases, one from OQMD.", "The magnetic order is undecided, since the lowest states are too close to rank with confidence. DFT often gives a metal weak moments that the real one lacks, so this one's may not be real.", "Spin–orbit coupling takes its largest spin moment from 0.21 to 0.10 μB."]}, "run_times": {"relaxation_and_ground_state": ["The learned potential PET-OMat, first guess at the structure, which DFT may not use (8 atoms): 12 s on 4 vCPUs (AMD EPYC).", "r²SCAN single point, 8 runs (8 atoms): from 6 s (432 k-points, light settings) to 46 s (432 k-points, spin-polarised, light settings) on 4 vCPUs (AMD EPYC), summing to 2.9 min.", "r²SCAN single point, 5 runs (spin-polarised): from 13 s (16 atoms, 6×6×6 k-mesh, light settings) to 25 s (8 atoms, 864 k-points) on 16 vCPUs (AMD EPYC), summing to 96 s.", "r²SCAN relaxation (8 atoms, 432 k-points, 5 steps): 13 s on 4 vCPUs (AMD EPYC).", "r²SCAN single point with band energies (8 atoms, 864 k-points, bands at 342 k-points, spin-polarised): 39 s on 16 vCPUs (AMD EPYC).", "r²SCAN single point with density of states (8 atoms, 250 k-points, 2,000-point k-mesh for the density of states, spin-polarised): 26 s on 16 vCPUs (AMD EPYC).", "r²SCAN+SOC single point with density of states (8 atoms, 250 k-points, 2,000-point k-mesh for the density of states): 4.3 min on 16 vCPUs (AMD EPYC).", "Together these used 2.1 vCPU-hours."]}}